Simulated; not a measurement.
{"formula": "Ag3Zn2", "space_group": "C2/c", "property": "optical response and colour of a metal", "method": {"name": "r²SCAN", "program": "dft", "known_error": "In our tests on 21 metals, its reflectance near 633 nm missed the measured one by 4 percentage points in the median, but by 19 to 28 in copper, TiN and AuAl₂, and in an earlier test by 38 in VN."}, "notes": ["The spectrum is that of independent particles, without local fields or spin–orbit coupling. The free electrons' damping isn't calculated, but taken as 0.1 eV. The transitions between bands are smeared by 0.1 eV, and their lifetimes, which would smooth peaks and dips, are left out.", "A reflectance is a flat surface's at normal incidence, and the colour is that of its mirror reflection in daylight. They and ε are means over polarisations. The film is free-standing and has that mean ε, and the sunlight is AM1.5G. The sphere is far smaller than the wavelength, and a value for a range is a mean over photon energy.", "r²SCAN puts the filled d bands of Ag too high, so any transitions from them begin too low, in a true metal by some tenths of an eV.", "The lowest plasmon is taken as the first energy at which ε₁ rises through zero with an ε₂ under 2, or under 5 if that zero is sharp."], "values": {"unscreened_plasma_energy_of_free_electrons_eV": 8.11, "least_unscreened_plasma_energy_over_polarisations_eV": 7.48, "polarisation_of_plasmon_and_onset": "in the direction in which the crystal conducts best", "lowest_plasmon_eV": null, "interband_onset_eV": null, "reflectance_percent": {"450 nm": 67, "550 nm": 78, "633 nm": 84, "650 nm": 85}, "permittivity_at_633_nm": {"ε1": -18, "ε2": 8.4}, "interband_ε2": {"0.5 eV": 63, "0.75 eV": 29, "1 eV": 18, "1.25 eV": 15, "1.5 eV": 11, "2 eV": 7.5, "3 eV": 6.2, "5 eV": 3.5}, "plasmonic_quality_−ε1/ε2_at_633_nm": 2.2, "colour_CIELAB": {"L*": 91, "a*": 0, "b*": 9, "C*": 9}, "sunlight_absorbed_by_an_opaque_piece_percent": 16, "daylight_through_a_10_nm_film_percent": 36, "width_of_hyperbolic_range_eV": 0.0, "absorption_of_a_small_sphere_in_water_um2_per_um3": {"400 to 700 nm": 21, "700 to 1350 nm": 1.5}, "mean_interband_ε2_from_800_to_2500_nm": 23}, "structure": {"cell": {"a": 9.724, "b": 4.711, "c": 7.398, "beta": 110.11}, "sites": [["Ag", "4e", 0, 0.2036, 0.25], ["Ag", "8f", 0.189, 0.1892, 0.6467], ["Zn", "8f", 0.1055, 0.3105, 0.9541]], "relaxed_in": "r²SCAN", "starting_structure": "a calculated one from the Alexandria database"}, "ground_state": {"method": "r²SCAN", "program": "dft", "energy_above_hull_meV_per_atom": 17, "magnetic_order": "none"}, "notes_on_the_results": {"notes": ["The free electrons' plasma energy is 8.11 eV (8.5 at 30° from a, 8.4 along b and 7.5 at 51° from c). The plasmon is given for light polarised in the direction in which the crystal conducts best. That polarisation's ε₁ first rises through zero at 7.63 eV, but with an ε₂ of 2.0 that is too damped to count as a plasmon. With such a loss a zero counts only if its width is under a fifth of its energy, and this one's width is 6.70 eV. That polarisation has no plasmon up to 22 eV.", "For light polarised in the direction in which the crystal conducts best, the ε₂ of the transitions between bands is already over 1 at 0.3 eV, the lowest energy that is looked at, so no onset is given.", "At 633 nm, depending on the polarisation, the reflectance runs from 79 to 89%, a contrast of 10 points.", "The absorption of a small sphere of it in water has no strong, clear peak between 0.5 and 5 eV, but rises to 123 μm² per μm³ by 5 eV. The sphere's plasmon needs ε₁ near −3.5 and a small ε₂.", "From 7.39 eV to 7.68 eV, ε₁ is negative for one polarisation and positive for another. But to count as hyperbolic it has to be larger in size than ε₂ in both, and no such range is 0.05 eV wide. Within that stretch it comes nearest at 7.53 eV, where ε is −0.12 + 1.9i along b and 0.13 + 2.1i at 33° from c."]}, "run_times": {"this_property": ["r²SCAN single point with independent-particle optics (10 atoms, 400 k-points, 200-point k-mesh for the optics, 132 bands, k·p interpolation between the k-points): 56 s on 16 vCPUs (Intel Xeon)."]}}